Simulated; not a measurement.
{"material": "TaRh3", "space_group": "Pm-3m (221)", "method": "Plane-wave PAW DFT in our DFT code, on a perfect, fully ordered crystal, which may really be disordered, or stable only at another pressure or temperature. The main method, r²SCAN, relaxed it at 0 K within its space group, and searched its primitive cell for a lower electronic or magnetic state. Its Fermi surface is in r²SCAN, PBEsol, LAK (the meta-GGA of Lebeda, Aschebrock and Kümmel), HSE06 and r²SCAN with spin–orbit coupling, all from that structure and any moments, with no further search. Spin–orbit coupling is left out unless it's named. The interpolated bands were cut into sheets at a row of energies, for a thermal mean at 295 K, and Chambers's formula was summed over the electrons' semiclassical orbits on them, without magnetic breakdown. Except in any section on phonons, the scattering isn't calculated. Every state is assumed to have either the same mean free path λ or the same relaxation time, whose size then cancels from the weak-field Hall coefficient.", "definitions": "The Hall tensor R is that of E = (R B) × J, and is negative for electrons. Its mean is a third of its trace. The Hall density is 1/|eR|, from that mean, and counts the carriers only for a single round pocket. ρλ is the resistivity times an equal path, and its mean is that of the mean conductivity. The Hall mobility is the size of the mean R over the mean resistivity, so in an anisotropic metal it mixes directions. It's left out where the anisotropy is extreme, or puts it above the mobility for every choice of axes. The ballistic conductance is per area of the named plane. x lies along a, y in the plane of a and b, and z at right angles to both.", "tests": "Our tests, as shares of a Hall tensor's largest component (or of 0.5e-10 m³/C, if that is more), for assumed scattering: in the main method, finer meshes and sheets moved about 4,000 metals' tensors at 0 K by a median 0.3%, about one in 100 by over 10%, and the worst by 56%. Our own sum over the triangles stands in for the orbits where the usual sheets failed, where ρλ differs over tenfold between directions, or where the tensors at 0 and 295 K lie very far apart. In PBEsol, VASP with BoltzTraP2 repeated 131 cells of up to 8 atoms within a median 2.5% for equal paths and 5% for equal times, though a tenth were over about 20% off, and the worst 73%. The finer settings moved the mean transverse magnetoresistance at 100 T nm by a median 0.3% of itself and up to 20%, where it's over 0.001%. HSE06's k-mesh is twice as coarse as the others', and neither it nor the phonons' meshes were tested.", "lab_check": "Our Hall coefficients missed their lab check, which was fixed beforehand for equal paths. In 15 nonmagnetic compounds at room temperature, two of them silicides and none an aluminide, the main method's differed from the measured ones by a median 59%, with one sign wrong, and 5 of 14 elements' signs were wrong too. For equal times the compounds' differed by 57%, with no sign wrong. With the phonons' own scattering they differed by 39%, with no sign wrong, in the 14 that gave a value. Most of the measurements are of films or were read off figures, and three doubtful ones were left out. Other studies of three of our worst misses, which we looked for only afterwards, differ from those used by up to tenfold and lie nearer to ours, so these figures may overstate our errors up to twofold.", "series": ["Crystals in Pm-3m with 3 Rh and 1 X in the primitive cell: Hall coefficients"], "doubts": ["Some of these results are doubtful; see the notes after them."], "with_the_phonons'_scattering": {"method": "The linearised Boltzmann equation was solved at 295 K, at each functional's own 0 K lattice and without spin–orbit coupling, with harmonic phonons and their couplings from density-functional perturbation theory. It leaves out thermal expansion, anharmonicity, defects and all other scattering. The mean free path is ρλ over the resistivity, averaged over three axes.", "by_method": {"r²SCAN": {"Hall_coefficient_1e-10_m3_C": 3.96, "resistivity_uohm_cm": 8.28, "mean_free_path_nm": 12.1, "Hall_mobility_cm2_V_s": 48.0, "cell_lengths_A": [3.865, 3.865, 3.865]}, "PBEsol": {"Hall_coefficient_1e-10_m3_C": 3.65, "resistivity_uohm_cm": 7.94, "mean_free_path_nm": 12.2, "Hall_mobility_cm2_V_s": 46.0, "cell_lengths_A": [3.847, 3.847, 3.847]}, "RPBE": {"Hall_coefficient_1e-10_m3_C": 3.87, "resistivity_uohm_cm": 9.42, "mean_free_path_nm": 10.6, "Hall_mobility_cm2_V_s": 41.0, "cell_lengths_A": [3.914, 3.914, 3.914]}}, "the_resistivity's_lab_check": "This method missed its lab check. At room temperature the main method differed from the measured phonon-limited resistivities of 10 compounds by a factor of 1.6 on average (7 too low). Studies of one compound can differ by 70%. It differed from 16 less certain values, most of which include defects' resistance, by a factor of 1.9 on average (15 too low)."}, "Hall_coefficient_at_295_K_for_assumed_scattering_1e-10_m3_C": {"r²SCAN": {"equal_mean_free_paths": 1.02, "equal_relaxation_times": 2.87}, "PBEsol": {"equal_mean_free_paths": 1.01, "equal_relaxation_times": 2.65}, "LAK": {"equal_mean_free_paths": 1.02, "equal_relaxation_times": 2.96}, "HSE06": {"equal_mean_free_paths": 1.19, "equal_relaxation_times": 3.2}, "r²SCAN with spin–orbit coupling": {"equal_mean_free_paths": 1.01, "equal_relaxation_times": 2.8}}, "its_mean_for_equal_paths": {"sign": "All 5 methods with a value have it positive, though they share that assumption.", "range_across_methods_1e-10_m3_C": 0.18, "as_percent_of_their_mean_size": 17.0}, "from_that_mean": {"r²SCAN": {"sign": "as of holes", "Hall_density_1e22_per_cm3": 6.15, "Hall_density_per_atom": 0.887, "Hall_mobility_for_each_nm_of_path_cm2_V_s": 1.02}, "PBEsol": {"sign": "as of holes", "Hall_density_1e22_per_cm3": 6.2, "Hall_density_per_atom": 0.894, "Hall_mobility_for_each_nm_of_path_cm2_V_s": 1.03}, "LAK": {"sign": "as of holes", "Hall_density_1e22_per_cm3": 6.09, "Hall_density_per_atom": 0.879, "Hall_mobility_for_each_nm_of_path_cm2_V_s": 1.0}, "HSE06": {"sign": "as of holes", "Hall_density_1e22_per_cm3": 5.27, "Hall_density_per_atom": 0.76, "Hall_mobility_for_each_nm_of_path_cm2_V_s": 1.04}, "r²SCAN with spin–orbit coupling": {"sign": "as of holes", "Hall_density_1e22_per_cm3": 6.19, "Hall_density_per_atom": 0.893, "Hall_mobility_for_each_nm_of_path_cm2_V_s": 0.996}}, "by_band_in_r²SCAN_for_equal_paths": {"about": "The bands near the Fermi level, upwards in energy, but for those with next to no part. Two that a screw axis sticks together on a face of the zone count as one.", "bands": [{"percent_of_the_conductivity": 6.8, "part_of_the_mean_Hall_coefficient_1e-10_m3_C": 0.478}, {"percent_of_the_conductivity": 7.6, "part_of_the_mean_Hall_coefficient_1e-10_m3_C": 0.5}, {"percent_of_the_conductivity": 13.6, "part_of_the_mean_Hall_coefficient_1e-10_m3_C": 0.696}, {"percent_of_the_conductivity": 26.2, "part_of_the_mean_Hall_coefficient_1e-10_m3_C": 0.971}, {"percent_of_the_conductivity": 45.8, "part_of_the_mean_Hall_coefficient_1e-10_m3_C": -1.63}]}, "magnetoresistance": {"about": "The rise of the resistivity in a field, in % and to no finer than 0.001, for equal paths. It depends only on the field times the path. A mean is over fields and currents along x, y and z. These values have no lab check.", "transverse_mean": {"r²SCAN": {"100 T nm": 0.32, "1000 T nm": 21.0}, "PBEsol": {"100 T nm": 0.33, "1000 T nm": 21.0}, "LAK": {"100 T nm": 0.32, "1000 T nm": 20.0}, "HSE06": {"100 T nm": 0.29, "1000 T nm": 22.0}, "r²SCAN with spin–orbit coupling": {"100 T nm": 0.3, "1000 T nm": 20.0}}, "longitudinal_mean": {"r²SCAN": {"100 T nm": 0.059, "1000 T nm": 1.2}, "PBEsol": {"100 T nm": 0.069, "1000 T nm": 1.6}, "LAK": {"100 T nm": 0.063, "1000 T nm": 1.1}, "HSE06": {"100 T nm": 0.021, "1000 T nm": 0.36}, "r²SCAN with spin–orbit coupling": {"100 T nm": 0.039, "1000 T nm": 1.1}}}, "Fermi_surface": {"r²SCAN": {"rho_lambda_1e-16_ohm_m2": 9.98, "mean_speed_1e5_m_s": 6.47, "ballistic_conductance_1e15_S_m2": {"(001)": 0.765, "(110)": 0.737, "(111)": 0.75}}, "PBEsol": {"rho_lambda_1e-16_ohm_m2": 9.79, "mean_speed_1e5_m_s": 6.14, "ballistic_conductance_1e15_S_m2": {"(001)": 0.779, "(110)": 0.753, "(111)": 0.765}}, "LAK": {"rho_lambda_1e-16_ohm_m2": 10.2, "mean_speed_1e5_m_s": 6.51, "ballistic_conductance_1e15_S_m2": {"(001)": 0.747, "(110)": 0.72, "(111)": 0.733}}, "HSE06": {"rho_lambda_1e-16_ohm_m2": 11.4, "mean_speed_1e5_m_s": 7.77, "ballistic_conductance_1e15_S_m2": {"(001)": 0.669, "(110)": 0.651, "(111)": 0.658}}, "r²SCAN with spin–orbit coupling": {"rho_lambda_1e-16_ohm_m2": 10.1, "mean_speed_1e5_m_s": 6.37, "ballistic_conductance_1e15_S_m2": {"(001)": 0.755, "(110)": 0.726, "(111)": 0.74}}}, "at_0_K": {"Hall_coefficient_1e-10_m3_C": {"r²SCAN": {"equal_mean_free_paths": 1.02, "equal_relaxation_times": 2.87}}, "largest_change_of_a_component_with_finer_meshes_and_sheets_in_r²SCAN": {"equal_mean_free_paths": {"1e-10_m3_C": 0.001, "percent_of_the_largest_component": 0.1}, "equal_relaxation_times": {"1e-10_m3_C": 0.005, "percent_of_the_largest_component": 0.2}}}, "copper_calculated_likewise": {"Hall_coefficient_at_295_K_1e-10_m3_C": {"with_the_phonons'_scattering": {"r²SCAN": -0.399, "PBEsol": -0.389, "RPBE": -0.477}, "equal_mean_free_paths": {"r²SCAN": -0.357, "PBEsol": -0.358, "LAK": -0.35, "HSE06": -0.375}, "equal_relaxation_times": {"r²SCAN": -0.452, "PBEsol": -0.453, "LAK": -0.444, "HSE06": -0.472}}, "transverse_magnetoresistance_at_100_T_nm_percent": {"r²SCAN": 0.027, "PBEsol": 0.027, "LAK": 0.027, "HSE06": 0.028}}, "structure_in_r²SCAN": {"conventional_cell": {"lengths_A": [3.8649, 3.8649, 3.8649], "angles_deg": [90.0, 90.0, 90.0]}, "primitive_vectors_A": [[3.8649, 0.0, 0.0], [0.0, 3.8649, 0.0], [0.0, 0.0, 3.8649]], "fractional_sites": [["Ta", 0.0, 0.0, 0.0], ["Rh", 0.0, 0.5, 0.5], ["Rh", 0.5, 0.0, 0.5], ["Rh", 0.5, 0.5, 0.0]]}, "notes_on_the_results": {"doubts": ["In HSE06 the program warned of a possible lower state, with a gap or unpaired spins, though true metals can get that warning too. None was searched for.", "In r²SCAN its bands' parts of the mean Hall coefficient for equal paths nearly cancel, so unequal scattering could change even its sign."]}, "run_times": ["r²SCAN relaxation of the crystal, with a search for lower electronic states, in our DFT code (4 atoms): 46 s on 32 vCPUs (AMD EPYC).", "r²SCAN Fermi sheets at 295 K, with their orbits in a magnetic field, in our DFT code (4 atoms): 74 s on 16 vCPUs (Intel Xeon).", "r²SCAN Fermi sheets at 0 K, with their orbits in a magnetic field, in our DFT code, 2 runs (4 atoms): 6 to 11 s each on 16 vCPUs (AMD EPYC).", "PBEsol Fermi sheets at 295 K, with their orbits in a magnetic field, in our DFT code (4 atoms): 24 s on 16 vCPUs (Intel Xeon).", "LAK Fermi sheets at 295 K, with their orbits in a magnetic field, in our DFT code (4 atoms): 53 s on 16 vCPUs (Intel Xeon).", "HSE06 Fermi sheets at 295 K, with their orbits in a magnetic field, in our DFT code (4 atoms): 64 s on 16 vCPUs (Intel Xeon).", "r²SCAN with spin–orbit coupling Fermi sheets at 295 K, with their orbits in a magnetic field, in our DFT code (4 atoms): 31 s on 16 vCPUs (AMD EPYC).", "r²SCAN phonons and their Hall coefficient, in our DFT code (4 atoms): 298 s on 32 vCPUs (AMD EPYC).", "PBEsol relaxation of the crystal, with a search for lower electronic states, in our DFT code (4 atoms): 14 s on 32 vCPUs (AMD EPYC).", "PBEsol phonons and their Hall coefficient, in our DFT code (4 atoms): 574 s on 32 vCPUs (Intel Xeon).", "RPBE relaxation of the crystal, with a search for lower electronic states, in our DFT code (4 atoms): 14 s on 32 vCPUs (AMD EPYC).", "RPBE phonons and their Hall coefficient, in our DFT code (4 atoms): 227 s on 32 vCPUs (AMD EPYC)."]}